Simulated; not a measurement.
{"formula": "Sr3Cu2Si4", "space_group": "C2/m", "property": "orbital make-up of the electronic states", "method": {"name": "r²SCAN, with Löwdin's projections of the states", "program": "our DFT code", "known_error": "In our tests on 61 crystals, our DFT code and VASP agreed within 0.05 eV on a centre and 1 point on a share nine times in ten, but another choice of orbitals often changes a share by 10 to 60% of itself, and typically moves a centre by 0.1 eV, or by 0.3 for an early metal's d and 0.7 for a metal's p."}, "notes": ["Our DFT code projects the states on free atoms' orbitals, made orthogonal by Löwdin's method, and our own script averages over energy, so counts and shares are approximate.", "A shell's centre is the mean energy of the middle 80% of its filled states, over all its element's atoms, and its marks are the means around their 10% and 90% points. Its count includes its share of the bonds, so a formally empty shell has one too.", "Energies are from the Fermi level, and states are counted down to −12 eV, or −17 for Si 3p. A shell may have gaps between its marks, so its centre is a mean and needn't be a level. Weight in a distant band can pull a mark far out, and the centre too.", "Densities of states are of both spins, and are converged to about 5%, except beside narrow peaks and in dips. Those at the Fermi level are averaged over about 0.1 eV, so beside a steep edge they take in its tail.", "The rest of the states lies in shells that aren't named, such as most elements' outer s, or in no orbital, as between the atoms. Most metals' empty p shells aren't projected on, so their neighbours' counts and shares take in part of that weight.", "The empty d shell of Sr is projected on for the shares, and not for the counts.", "The d shell of Sr is wide enough to take in part of the neighbours' states, so its weight at the Fermi level can be too high."], "values": {"filled_shells": {"Cu 3d": {"electrons_per_atom": 9.8, "centre_eV": -3.25, "lower_mark_eV": -3.8, "upper_mark_eV": -2.4}, "Si 3p": {"electrons_per_atom": 3.5, "centre_eV": -2.45, "lower_mark_eV": -5.7, "upper_mark_eV": -0.5}}, "states_at_the_fermi_level_per_eV_per_atom": 0.41, "mean_states_per_eV_per_atom_in_ranges_from_the_fermi_level": {"−1.5 to 0 eV": 0.51, "−0.3 to 0 eV": 0.45, "0 to 0.3 eV": 0.34, "0 to 1.5 eV": 0.34}, "shares_at_the_fermi_level_percent": {"Si 3p": 46, "Sr 4d": 36, "Cu 3d": 8, "the rest": 10}, "states_at_the_fermi_level_per_eV_per_atom_of_its_element": {"Sr 4d": 0.44, "Cu 3d": 0.15, "Si 3p": 0.42}}, "structure": {"cell": {"a": 11.802, "b": 4.043, "c": 8.561, "beta": 94.62}, "sites": [["Sr", "2a", 0, 0, 0], ["Sr", "4i", 0.3347, 0, 0.3358], ["Cu", "4i", 0.3902, 0, 0.7209], ["Si", "4i", 0.0546, 0, 0.3888], ["Si", "4i", 0.2811, 0, 0.9368]], "relaxed_in": "r²SCAN", "starting_structure": "a calculated one from the Alexandria database"}, "ground_state": {"method": "r²SCAN", "program": "our DFT code", "energy_above_hull_meV_per_atom": 17, "magnetic_order": "none"}, "notes_on_the_results": {"notes": ["Within 1.5 eV of the Fermi level the density of states, per eV and atom and averaged over about 0.1 eV, is highest (0.67) at −1.25 eV. Within 1.5 eV of the Fermi level it is lowest (0.21) at +0.55 eV."]}, "run_times": {"this_property": ["Our DFT code, r²SCAN single point with density of states, 2 runs (9 atoms, 324 k-points, 2,312-point k-mesh for the density of states): 37 to 41 s each on 16 vCPUs (AMD EPYC).", "Of these, the runs added for the analysis of the shells (methods run: r²SCAN) used 9.9 vCPU-minutes.", "Of these, the runs added for the analysis of the Fermi level (methods run: r²SCAN) used 11 vCPU-minutes.", "A calculation may also rest on runs that weren't added for it."]}}